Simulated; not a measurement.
{"property": "binding energies and charge levels of a defect pair", "host": "4H-SiC", "formula": "SiC", "space_group": "P6_3mc", "defect": "Cl on a site of C next to a vacancy of Si", "symbol": "Cl_C–v_Si", "method": "The defects' values and the gaps are calculated by DFT, and not measured. The main ones are the hybrid HSE06's, with r²SCAN's beside them where those were obtained. The program is the DFT code (and for some runs version 0.2.0), a plane-wave PAW code, at 420 eV, with one mean-value k-point in each supercell. In every functional the cell is held at r²SCAN's lattice, and the host's sites and the distances between them are r²SCAN's. At each charge r²SCAN relaxed many starts in the small cell (sites, bonds made or broken, spins and random moves), and the best of those in the main cell. HSE06 then relaxed the best few at the charges that might be stable, with further starts where a carrier might settle on one atom. In the main cell the lowest states' energies add r²SCAN's change from that k-point to a 2×2×2 mesh. Charged cells have Kumagai and Oba's correction (Phys. Rev. B 89, 195205), by our own code, with the static permittivity. Band edges are the perfect crystal's in the same functional, a hybrid's from a coarse mesh plus r²SCAN's change to a fine one, and they aren't shifted to the measured gap. As a check of the size, r²SCAN's lowest structures were relaxed again in the large cell. There is no spin–orbit coupling, dispersion term or vibrational energy. Each run's spin is collinear and fixed. Open shells with no net spin were tried only on dangling bonds in a covalent crystal, or where some moments had turned over by themselves. Holes on separate anions were mostly tried only with parallel spins, so their net spin is undecided.", "known_error": "Against 60 measured levels of pairs, most of them in Si and none a deep one in an oxide, this method's HSE06 missed by 0.09 eV on average and by at most 0.42, so close levels or spins may be in the wrong order, and 14 of the 60 came out metastable or at or beyond a band's edge. Against 18 measured binding energies HSE06 missed by 0.21 eV on average and by at most 0.74, nearly always binding too strongly. Other functionals' values weren't checked against measurements. Levels in wide-gap oxides and nitrides are probably less sure, since they move with the share of exact exchange. The large cell moved about 95% of r²SCAN's levels and bindings by 0.09 eV or less, though it tends to move a layered host's further. Searching 61 defects again, with three times the random moves, found a lower state in HSE06 for 5 of them, by 0.2 to 0.5 eV, and at 7 of 183 stable charges.", "definitions": "The two parts are nearest neighbours of their kinds of site, and an interstitial lies beside its partner or on an atom beside it. A binding energy is the separate parts' energy less the pair's, so it's positive where they attract. At a fixed charge the parts share it in the cheapest way that their counted states allow, which may leave a hole (h⁺) or an electron (e⁻) to the crystal. At a given Fermi level each has its own stable charge, and electrons come and go at that level. A neutral defect is the lowest of its neutral state and its charged ones with their carriers given to the crystal, at the band's edge or self-trapped. Each charge has the lowest sites, shape and spin that were found for it, so a level may join states on unlike sites. Levels are thermodynamic. Stable charges, structures and unlabelled values are HSE06's. A level at or just beyond an edge is of a localised state, and may lie inside the real gap, above all where HSE06's is too narrow. Another functional's values are for the same charges, from its own valence band, and may lie outside its own gap. They're left out where no such state was obtained in it, or its lowest isn't counted. A state isn't counted if a carrier has over 30% of its weight spread on the far half of the atoms, so shallow, hydrogen-like levels are missing, and such a donor or acceptor shows as charged across the gap. Nor is one in which the host breaks down at an extreme charge, by joining its anions with more holes than the parts bring or by further atoms leaving their sites, though most that have a milder charge's shape do count, as do most pairs with v_O at +2. Such states weren't searched in full. A state's energy is its cell's less the perfect cell's, with its electrons exchanged at the valence band's top and no reservoir for its atoms. Its nearest atoms are in Å from its middle. An atom's moment is the spin in its share of the cell, which can be a neighbour's dangling bond's. A small v is a vacancy.", "notes_with_values_in_HSE06_unless_they_name_another_method": ["Some of these results are doubtful; see the notes after them."], "band_gap_eV": {"HSE06": 3.14, "r2SCAN": 2.6}, "binding_energies": {"at_fixed_charge": [{"reaction": "Cl_C(+3) + v_Si(-1) → Cl_C–v_Si(+2)", "binding_eV": {"HSE06": 4.61, "r2SCAN": 4.54, "r2SCAN_in_the_large_cell": 4.5}}, {"reaction": "Cl_C(+2) + v_Si(-1) → Cl_C–v_Si(+1)", "binding_eV": {"HSE06": 5.6, "r2SCAN": 5.44, "r2SCAN_in_the_large_cell": 5.38}}, {"reaction": "Cl_C(+1) + v_Si(-1) → Cl_C–v_Si(0)", "binding_eV": {"HSE06": 6.28, "r2SCAN": 6.06, "r2SCAN_in_the_large_cell": 5.98}}, {"reaction": "Cl_C(+1) + v_Si(-2) → Cl_C–v_Si(-1)", "binding_eV": {"HSE06": 6.79, "r2SCAN": 6.52, "r2SCAN_in_the_large_cell": 6.46}}], "by_fermi_level_in_HSE06": [{"fermi_level": "the valence band's top", "reaction": "Cl_C(+3) + v_Si(0) + e⁻ → Cl_C–v_Si(+2)", "doubt": "Undecided, since in HSE06 it would move by -0.7 eV with the rearranged states that aren't counted.", "binding_eV": {"HSE06": 3.31}}, {"fermi_level": "mid-gap", "reaction": "Cl_C(+3) + v_Si(-1) + 2 e⁻ → Cl_C–v_Si(0)", "binding_eV": {"HSE06": 5.4}}, {"fermi_level": "the conduction band's bottom", "reaction": "Cl_C(-1) + v_Si(-4) → Cl_C–v_Si(-1) + 4 e⁻", "binding_eV": {"HSE06": 5.36}}], "between_neutral_defects_in_HSE06": {"binding_eV": {"HSE06": 7.5}, "with_their_carriers_in_the_crystal": []}}, "stable_charges_in_HSE06": [2, 1, 0, -1], "charge_transition_levels": [{"transition": "(+2/+1)", "above_valence_band_eV": {"HSE06": 0.83, "r2SCAN": 0.42, "r2SCAN_in_the_large_cell": 0.45}, "below_conduction_band_in_HSE06_eV": 2.31}, {"transition": "(+1/0)", "above_valence_band_eV": {"HSE06": 1.51, "r2SCAN": 1.15, "r2SCAN_in_the_large_cell": 1.18}, "below_conduction_band_in_HSE06_eV": 1.63}, {"transition": "(0/-1)", "above_valence_band_eV": {"HSE06": 1.91, "r2SCAN": 1.56, "r2SCAN_in_the_large_cell": 1.54}, "below_conduction_band_in_HSE06_eV": 1.23}], "parts_alone": {"Cl_C": {"stable_charges_in_HSE06": [3, 2, 1, 0, -1], "charge_transition_levels": [{"transition": "(+3/+2)", "above_valence_band_eV": {"HSE06": 1.83, "r2SCAN": 1.32, "r2SCAN_in_the_large_cell": 1.33}, "below_conduction_band_in_HSE06_eV": 1.31}, {"transition": "(+2/+1)", "above_valence_band_eV": {"HSE06": 2.19, "r2SCAN": 1.77, "r2SCAN_in_the_large_cell": 1.77}, "below_conduction_band_in_HSE06_eV": 0.95}, {"transition": "(+1/0)", "above_valence_band_eV": {"HSE06": 2.52, "r2SCAN": 2.04, "r2SCAN_in_the_large_cell": 2.02}, "below_conduction_band_in_HSE06_eV": 0.62}, {"transition": "(0/-1)", "above_valence_band_eV": {"HSE06": 2.81, "r2SCAN": 2.4, "r2SCAN_in_the_large_cell": 2.4}, "below_conduction_band_in_HSE06_eV": 0.33}]}, "v_Si": {"stable_charges_in_HSE06": [0, -1, -2, -3, -4], "charge_transition_levels": [{"transition": "(0/-1)", "above_valence_band_eV": {"HSE06": 1.3, "r2SCAN": 0.9, "r2SCAN_in_the_large_cell": 0.9}, "below_conduction_band_in_HSE06_eV": 1.84}, {"transition": "(-1/-2)", "above_valence_band_eV": {"HSE06": 2.42, "r2SCAN": 2.03, "r2SCAN_in_the_large_cell": 2.03}, "below_conduction_band_in_HSE06_eV": 0.72}, {"transition": "(-2/-3)", "above_valence_band_eV": {"HSE06": 2.69, "r2SCAN": 2.34, "r2SCAN_in_the_large_cell": 2.35}, "below_conduction_band_in_HSE06_eV": 0.45}, {"transition": "(-3/-4)", "above_valence_band_eV": {"HSE06": 3.11, "r2SCAN": 2.77, "r2SCAN_in_the_large_cell": 2.73}, "below_conduction_band_in_HSE06_eV": 0.03}], "levels_at_or_just_beyond_an_edge_in_HSE06": [{"transition": "(+1/0)", "above_valence_band_eV": {"HSE06": 0.0, "r2SCAN": -0.17}, "below_conduction_band_in_HSE06_eV": 3.14}]}}, "states": [{"method": "HSE06, with r²SCAN's change to the finer mesh in its energy", "charge": 4, "stable_for_fermi_levels_eV": null, "net_spin_μB": 1, "structure": "One Cl lies on a 4-fold site of C, with 3 Si at 2.29 to 2.37 Å. A 4-fold site of Si is empty, 1.60 Å from the Cl. Its largest moments, in μB, are 0.45 on C, 0.43 on C and 0.11 on C.", "energy_eV": {"HSE06": -185.996}, "of_which_Kumagai_Oba_correction_eV": 2.206}, {"method": "HSE06, with r²SCAN's change to the finer mesh in its energy", "charge": 3, "stable_for_fermi_levels_eV": null, "net_spin_μB": 2, "structure": "One Cl lies 0.31 Å from a 4-fold site of C, with 3 Si at 2.30 to 2.31 Å. A 4-fold site of Si is empty, 1.58 Å from the Cl. Its largest moments, in μB, are 0.72 on C, 0.69 on C and 0.18 on C.", "energy_eV": {"HSE06": -186.947}, "of_which_Kumagai_Oba_correction_eV": 1.238}, {"method": "HSE06, with r²SCAN's change to the finer mesh in its energy", "charge": 2, "stable_for_fermi_levels_eV": [0.0, 0.83], "net_spin_μB": 1, "structure": "One Cl lies on a 4-fold site of C, with 3 Si at 2.28 to 2.33 Å. A 4-fold site of Si is empty, 1.64 Å from the Cl. Its largest moments, in μB, are 0.73 on C, 0.72 on C and -0.69 on C. With opposed moments it may be a broken-symmetry stand-in, in which case the true spin state and the gaps to other spins may differ.", "energy_eV": {"HSE06": -187.697}, "of_which_Kumagai_Oba_correction_eV": 0.525, "nearest_atoms": ["Cl -0.66 0.38 -0.29", "C 2.38 0.61 -0.41", "C 0.66 -2.37 -0.43", "C 0.66 -0.37 2.40", "Si -2.64 -0.53 0.39", "Si -0.86 2.55 0.39", "Si -0.86 0.50 -2.60"], "next_state_found": {"method": "HSE06, with r²SCAN's change to the finer mesh in its energy", "higher_by_eV": {"HSE06": 0.03}, "net_spin_μB": 1, "structure": "One Cl lies on a 4-fold site of C, with 3 Si at 2.28 to 2.29 Å. A 4-fold site of Si is empty, 1.63 Å from the Cl. Its largest moments, in μB, are 0.72 on C, 0.71 on C and -0.68 on C. With opposed moments it may be a broken-symmetry stand-in, in which case the true spin state and the gaps to other spins may differ."}}, {"method": "HSE06, with r²SCAN's change to the finer mesh in its energy", "charge": 1, "stable_for_fermi_levels_eV": [0.83, 1.51], "net_spin_μB": 2, "structure": "One Cl lies on a 4-fold site of C, with 3 Si at 2.26 to 2.29 Å. A 4-fold site of Si is empty, 1.69 Å from the Cl. Its largest moments, in μB, are 0.54 on C, 0.52 on C and 0.51 on C.", "energy_eV": {"HSE06": -186.863}, "of_which_Kumagai_Oba_correction_eV": 0.098, "nearest_atoms": ["Cl -0.68 0.39 -0.30", "C 2.35 0.57 -0.38", "C 0.68 -2.32 -0.39", "C 0.68 -0.39 2.35", "Si -2.62 -0.54 0.39", "Si -0.84 2.54 0.40", "Si -0.85 0.49 -2.58"], "next_state_found": {"method": "HSE06, with r²SCAN's change to the finer mesh in its energy", "higher_by_eV": {"HSE06": 0.05}, "net_spin_μB": 2, "structure": "One Cl lies on a 4-fold site of C, with 3 Si at 2.26 to 2.27 Å. A 4-fold site of Si is empty, 1.66 Å from the Cl. Its largest moments, in μB, are 0.56 on C, 0.51 on C and 0.49 on C."}}, {"method": "HSE06, with r²SCAN's change to the finer mesh in its energy", "charge": 0, "stable_for_fermi_levels_eV": [1.51, 1.91], "net_spin_μB": 1, "structure": "One Cl lies on a 4-fold site of C, with 3 Si at 2.26 to 2.28 Å. A 4-fold site of Si is empty, 1.60 Å from the Cl. Its largest moments, in μB, are 0.66 on C.", "energy_eV": {"HSE06": -185.351}, "of_which_Kumagai_Oba_correction_eV": 0, "nearest_atoms": ["Cl 0.65 0.38 -0.27", "C -0.64 -0.36 2.30", "C -0.65 -2.30 -0.44", "C -2.36 0.61 -0.44", "Si 0.88 2.53 0.38", "Si 2.64 -0.53 0.38", "Si 0.86 0.49 -2.54"], "next_state_found": {"method": "HSE06, with r²SCAN's change to the finer mesh in its energy", "higher_by_eV": {"HSE06": 0.08}, "net_spin_μB": 1, "structure": "One Cl lies on a 4-fold site of C, with 3 Si at 2.26 to 2.28 Å. A 4-fold site of Si is empty, 1.62 Å from the Cl. Its largest moments, in μB, are 0.66 on C."}}, {"method": "HSE06, with r²SCAN's change to the finer mesh in its energy", "charge": -1, "stable_for_fermi_levels_eV": [1.91, 3.14], "net_spin_μB": 0, "structure": "One Cl lies 0.33 Å from a 4-fold site of C, with 3 Si at 2.26 to 2.30 Å. A 4-fold site of Si is empty, 1.56 Å from the Cl.", "energy_eV": {"HSE06": -183.441}, "of_which_Kumagai_Oba_correction_eV": 0.219, "nearest_atoms": ["Cl 0.64 0.37 -0.26", "C -0.61 -0.35 2.32", "C -2.31 0.62 -0.45", "C -0.62 -2.31 -0.45", "Si 2.63 -0.50 0.36", "Si 0.88 2.53 0.36", "Si 0.86 0.50 -2.54"], "next_state_found": {"method": "HSE06, with r²SCAN's change to the finer mesh in its energy", "higher_by_eV": {"HSE06": 0.19}, "net_spin_μB": 0, "structure": "One Cl lies 0.32 Å from a 4-fold site of C, with 3 Si at 2.26 to 2.29 Å and 2 C at 2.91 to 2.92 Å. A 4-fold site of Si is empty, 1.56 Å from the Cl."}}, {"method": "HSE06, with r²SCAN's change to the finer mesh in its energy", "charge": -2, "stable_for_fermi_levels_eV": null, "net_spin_μB": 1, "structure": "One Cl lies on a 4-fold site of C, with 3 Si at 2.20 to 2.55 Å. A 4-fold site of Si is empty, 1.60 Å from the Cl. Its largest moments, in μB, are 0.31 on Si.", "energy_eV": {"HSE06": -180.124}, "of_which_Kumagai_Oba_correction_eV": 0.726}, {"method": "HSE06, with r²SCAN's change to the finer mesh in its energy", "charge": -3, "stable_for_fermi_levels_eV": null, "net_spin_μB": 0, "structure": "One Cl lies on a 4-fold site of C, with 3 Si at 2.18 to 2.72 Å. A 4-fold site of Si is empty, 1.62 Å from the Cl. Of the host's other atoms, these have drawn together: Si–Si from 3.08 to 2.48 Å, Si–Si from 3.08 to 2.50 Å and Si–Si from 3.08 to 2.49 Å.", "energy_eV": {"HSE06": -176.663}, "of_which_Kumagai_Oba_correction_eV": 1.497}], "search": {"charges_tried": [-3, -2, -1, 0, 1, 2, 3, 4, 5], "r2SCAN_relaxations_in_the_small_cell": 474, "r2SCAN_relaxations_in_the_main_cell": 99, "HSE06_relaxations": 25}, "host_crystal": {"lattice": "relaxed in r²SCAN", "primitive_cell_Å": ["3.0775 0.0000 0.0000", "-1.5388 2.6652 0.0000", "0.0000 0.0000 10.0765"], "atoms_Å": ["Si 0.0000 0.0000 10.0762", "Si 0.0000 0.0000 5.0380", "Si 0.0000 1.7768 2.5194", "Si 1.5388 0.8884 7.5577", "C 0.0000 0.0000 1.8885", "C 0.0000 0.0000 6.9268", "C 0.0000 1.7768 4.4143", "C 1.5388 0.8884 9.4526"], "static_permittivity_in_r2SCAN_xx_yy_zz": [9.7, 9.7, 10.4], "supercells": {"small": {"atoms": 96, "nearest_image_Å": 10.7}, "main": {"atoms": 160, "nearest_image_Å": 12.3, "matrix": [[0, 4, 0], [2, -1, -1], [-5, -2, 0]], "k_point": [0.188, 0.145, 0.25]}, "large": {"atoms": 320, "nearest_image_Å": 15.9}}}, "notes_on_the_results": {"notes_with_values_in_HSE06_unless_they_name_another_method": ["Cl_C–v_Si(+2) has another spin within 0.1 eV, so its spin is undecided.", "Cl_C–v_Si(+1) has another spin within 0.1 eV, so its spin is undecided.", "Cl_C(+1) has another spin within 0.1 eV, so its spin is undecided.", "v_Si(+1) is metastable: in r²SCAN the same atoms are 1.97 eV lower as another defect, which isn't counted and wasn't itself searched. There: One C lies 0.46 Å from a 4-fold site of Si, with 3 C at 1.57 to 1.58 Å. A 4-fold site of C is empty, 2.35 Å from the C. Its largest moments, in μB, are 0.59 on C.", "v_Si(0) has another spin within 0.1 eV, so its spin is undecided.", "v_Si(-4) has a charge correction of 3.2 eV, so its energy is less sure.", "In r²SCAN, at some Fermi levels, the atoms of v_Si are lower as another defect of charge +2, which isn't counted. There: One C lies 0.48 Å from a 4-fold site of Si, with 3 C at 1.53 to 1.54 Å. A 4-fold site of C is empty, 2.36 Å from the C.", "v_Si(+3) has a state in which atoms of the host have joined or left their sites to take the further holes, which isn't counted. It would lie under the less positive charges for a Fermi level below 0.23 eV."]}, "run_times": ["search of many r²SCAN relaxations, four at a time, in the small cell, 15 runs (95 to 96 atoms): 473 to 1,639 s each on 16 vCPUs (AMD EPYC).", "r²SCAN relaxation, in the main cell, 102 runs: 28 to 202 s each on 8 vCPUs (AMD EPYC, Intel Xeon).", "HSE06 band edges, in the primitive cell (8 atoms): 8 s on 32 vCPUs (AMD EPYC).", "r²SCAN band edges, in the primitive cell, 2 runs (8 atoms): 6 to 10 s each on 32 vCPUs (AMD EPYC).", "HSE06 relaxation, in the main cell, 26 runs: 5 to 16 s each on one H100.", "r²SCAN single point, in the main cell on 2×2×2 k-points, 47 runs: 27 to 164 s each on 16 vCPUs (AMD EPYC, Intel Xeon).", "r²SCAN single point, in the main cell, 19 runs: 20 to 94 s each on 8 vCPUs (AMD EPYC, Intel Xeon).", "r²SCAN relaxation, in the large cell: 31 s on 32 vCPUs (AMD EPYC).", "r²SCAN relaxation, in the large cell, 6 runs: 5 to 8 s each on one H100."]}